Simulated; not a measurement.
{"formula": "CsRbSbF5", "space_group": "Cmcm", "property": "orbital make-up of the electronic states", "method": {"name": "r²SCAN, with Löwdin's projections of the states", "program": "our DFT code", "known_error": "In our tests on 61 crystals, our DFT code and VASP agreed within 0.05 eV on a centre and 1 point on a share nine times in ten, but another choice of orbitals often changes a share by 10 to 60% of itself, and typically moves a centre by 0.1 eV, or by 0.3 for an early metal's d and 0.7 for a metal's p."}, "notes": ["Our DFT code projects the states on free atoms' orbitals, made orthogonal by Löwdin's method, and our own script averages over energy, so counts and shares are approximate.", "A shell's centre is the mean energy of the middle 80% of its filled states, over all its element's atoms, and its marks are the means around their 10% and 90% points. Its count includes its share of the bonds, so a formally empty shell has one too.", "What a shell has below the lowest energy that is counted, as in the 2s bands of N, O and F, is left out, so its count can be short.", "Energies are from the valence-band top, and states are counted down to −12 eV, or −17 for Cs 5p, Rb 4p and Sb 5s. A shell may have gaps between its marks, so its centre is a mean and needn't be a level. Weight in a distant band can pull a mark far out, and the centre too.", "The shares of the highest filled and the lowest empty state are means over any states that are degenerate with them. Those within 0.3 eV can differ, since a flatter band nearby can outweigh that state.", "The rest of the states lies in shells that aren't named, such as most elements' outer s, or in no orbital, as between the atoms. At the lowest empty state it is so large that the named shells are a poor description. Most metals' empty p shells aren't projected on, so their neighbours' counts and shares take in part of that weight.", "The empty d shell of Cs isn't projected on, so the other atoms' shares take in part of that weight.", "These states are calculated without spin–orbit coupling, which would split Cs 5p, Rb 4p and Sb 5p.", "The remaining notes are on the crystal's structure and ground state.", "The gap of a halide in r²SCAN is typically 25 to 35% too narrow, by our tests."], "values": {"filled_shells": {"Cs 5p": {"electrons_per_atom": 5.9, "centre_eV": -6.43, "lower_mark_eV": -6.9, "upper_mark_eV": -4.9}, "Rb 4p": {"electrons_per_atom": 6.0, "centre_eV": -8.67, "lower_mark_eV": -8.7, "upper_mark_eV": -8.6}, "Sb 5s": {"electrons_per_atom": 1.5, "centre_eV": -5.2, "lower_mark_eV": -8.3, "upper_mark_eV": -0.1}, "Sb 5p": {"electrons_per_atom": 1.3, "centre_eV": -3.54, "lower_mark_eV": -5.2, "upper_mark_eV": -0.1}, "F 2p": {"electrons_per_atom": 5.7, "centre_eV": -3.14, "lower_mark_eV": -5.2, "upper_mark_eV": -2.1}}, "shares_within_0.3_eV_of_the_valence_band_top_percent": {"F 2p": 49, "Sb 5s": 29, "Sb 5p": 17, "the rest": 6}, "shares_within_0.3_eV_of_the_conduction_band_bottom_percent": {"Sb 5p": 50, "F 2p": 14, "Sb 5s": 4, "the rest": 32}, "shares_of_the_highest_filled_state_percent": {"F 2p": 47, "Sb 5s": 32, "Sb 5p": 18, "the rest": 3}, "shares_of_the_lowest_empty_state_percent": {"Sb 5p": 40, "F 2p": 13, "Sb 5s": 4, "the rest": 42}}, "structure": {"cell": {"a": 6.524, "b": 14.197, "c": 7.033}, "sites": [["Cs", "4c", 0, 0.0561, 0.25], ["Rb", "4c", 0, 0.7421, 0.25], ["Sb", "4c", 0, 0.4031, 0.25], ["F", "4c", 0, 0.2651, 0.25], ["F", "16h", 0.2255, 0.376, 0.0471]], "relaxed_in": "r²SCAN", "starting_structure": "a calculated one, made by putting other elements into a structure from the Materials Project or the Crystallography Open Database and relaxing it with the learned potential PET-OMat"}, "ground_state": {"method": "r²SCAN", "program": "our DFT code", "energy_above_hull_meV_per_atom": 8, "magnetic_order": "none"}, "notes_on_the_results": {"notes": ["The highest energy at which Cs 5p holds most of the states is −5.80 eV, and the next band begins 0.90 eV above that. The highest energy at which Rb 4p holds most of the states is −8.60 eV, and the next band begins 0.20 eV above that."]}, "run_times": {"this_property": ["Our DFT code, r²SCAN single point with density of states (16 atoms, 100 k-points, 800-point k-mesh for the density of states): 30 s on 16 vCPUs (AMD EPYC)."]}}